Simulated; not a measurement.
{"formula": "K9Y3Si12O32F2", "space_group": "P-1", "property": "electric field gradients and quadrupole couplings", "method": {"name": "r²SCAN", "program": "dft", "known_error": "In our tests on 74 crystals, 83 quadrupole couplings of various elements lay typically 10% from the measured ones, and within 25% four times in five, though small ones can be far off."}, "notes": ["The gradients are for atoms at rest. Vzz is the tensor's principal value of largest size. A coupling is the size of eQVzz/h, for the isotope's tabulated quadrupole moment Q (Stone, IAEA, INDC(NDS)-0833, 2021). A site's number counts its element's sites in the structure's order.", "The remaining notes are on the crystal's structure and ground state.", "The gap in r²SCAN is typically 20 to 30% too narrow, by our tests."], "caution": "Some of these results are doubtful; see the notes after them.", "values": {"sites": {"K1": {"Vzz_1e21_V_per_m2": -3.09, "asymmetry": 0.84, "Vzz_axis": "towards a neighbouring F", "isotope": "39K", "quadrupole_coupling_size_MHz": 4.5, "highest_NQR_line_MHz": 2.5}, "K2": {"Vzz_1e21_V_per_m2": -1.46, "asymmetry": 0.8, "Vzz_axis": "at 23° to its shortest bond (to F)", "isotope": "39K", "quadrupole_coupling_size_MHz": 2.13, "highest_NQR_line_MHz": 1.17}, "K3": {"Vzz_1e21_V_per_m2": 1.67, "asymmetry": 0.99, "isotope": "39K", "quadrupole_coupling_size_MHz": 2.44, "highest_NQR_line_MHz": 1.4}, "K4": {"Vzz_1e21_V_per_m2": -3.69, "asymmetry": 0.78, "Vzz_axis": "towards a neighbouring F", "isotope": "39K", "quadrupole_coupling_size_MHz": 5.38, "highest_NQR_line_MHz": 2.95}, "K5": {"Vzz_1e21_V_per_m2": -1.11, "asymmetry": 0.26, "Vzz_axis": "at 60° to its shortest bond (to O)", "isotope": "39K", "quadrupole_coupling_size_MHz": 1.62, "highest_NQR_line_MHz": 0.82}, "Y1": {"Vzz_1e21_V_per_m2": 3.83, "asymmetry": 0.93}, "Y2": {"Vzz_1e21_V_per_m2": 8.43, "asymmetry": 0.59}, "Si1": {"Vzz_1e21_V_per_m2": -3.66, "asymmetry": 0.81}, "Si2": {"Vzz_1e21_V_per_m2": -3.38, "asymmetry": 0.09}, "Si3": {"Vzz_1e21_V_per_m2": -3.47, "asymmetry": 0.12}, "Si4": {"Vzz_1e21_V_per_m2": -3.09, "asymmetry": 0.14}, "Si5": {"Vzz_1e21_V_per_m2": -2.99, "asymmetry": 0.22}, "Si6": {"Vzz_1e21_V_per_m2": -3.46, "asymmetry": 0.66}, "O1": {"Vzz_1e21_V_per_m2": 4.83, "asymmetry": 0.39, "isotope": "17O", "quadrupole_coupling_size_MHz": 2.99, "highest_NQR_line_MHz": 0.873}, "O2": {"Vzz_1e21_V_per_m2": 8.14, "asymmetry": 0.29, "isotope": "17O", "quadrupole_coupling_size_MHz": 5.04, "highest_NQR_line_MHz": 1.49}, "O3": {"Vzz_1e21_V_per_m2": 4.49, "asymmetry": 0.17, "isotope": "17O", "quadrupole_coupling_size_MHz": 2.78, "highest_NQR_line_MHz": 0.83}, "O4": {"Vzz_1e21_V_per_m2": 4.01, "asymmetry": 0.05, "isotope": "17O", "quadrupole_coupling_size_MHz": 2.48, "highest_NQR_line_MHz": 0.745}, "O5": {"Vzz_1e21_V_per_m2": 7.99, "asymmetry": 0.31, "isotope": "17O", "quadrupole_coupling_size_MHz": 4.94, "highest_NQR_line_MHz": 1.46}, "O6": {"Vzz_1e21_V_per_m2": 8.56, "asymmetry": 0.26, "isotope": "17O", "quadrupole_coupling_size_MHz": 5.3, "highest_NQR_line_MHz": 1.57}, "O7": {"Vzz_1e21_V_per_m2": 7.33, "asymmetry": 0.43, "isotope": "17O", "quadrupole_coupling_size_MHz": 4.54, "highest_NQR_line_MHz": 1.32}, "O8": {"Vzz_1e21_V_per_m2": 9.35, "asymmetry": 0.11, "isotope": "17O", "quadrupole_coupling_size_MHz": 5.79, "highest_NQR_line_MHz": 1.73}, "O9": {"Vzz_1e21_V_per_m2": 7.91, "asymmetry": 0.34, "isotope": "17O", "quadrupole_coupling_size_MHz": 4.9, "highest_NQR_line_MHz": 1.44}, "O10": {"Vzz_1e21_V_per_m2": 4.46, "asymmetry": 0.14, "isotope": "17O", "quadrupole_coupling_size_MHz": 2.76, "highest_NQR_line_MHz": 0.825}, "O11": {"Vzz_1e21_V_per_m2": 4.11, "asymmetry": 0.21, "isotope": "17O", "quadrupole_coupling_size_MHz": 2.54, "highest_NQR_line_MHz": 0.756}, "O12": {"Vzz_1e21_V_per_m2": 3.91, "asymmetry": 0.13, "isotope": "17O", "quadrupole_coupling_size_MHz": 2.42, "highest_NQR_line_MHz": 0.724}, "O13": {"Vzz_1e21_V_per_m2": 4.0, "asymmetry": 0.03, "isotope": "17O", "quadrupole_coupling_size_MHz": 2.48, "highest_NQR_line_MHz": 0.742}, "O14": {"Vzz_1e21_V_per_m2": 4.3, "asymmetry": 0.14, "isotope": "17O", "quadrupole_coupling_size_MHz": 2.66, "highest_NQR_line_MHz": 0.796}, "O15": {"Vzz_1e21_V_per_m2": 7.27, "asymmetry": 0.42, "isotope": "17O", "quadrupole_coupling_size_MHz": 4.5, "highest_NQR_line_MHz": 1.31}, "O16": {"Vzz_1e21_V_per_m2": 7.07, "asymmetry": 0.44, "isotope": "17O", "quadrupole_coupling_size_MHz": 4.38, "highest_NQR_line_MHz": 1.27}, "F": {"Vzz_1e21_V_per_m2": 0.57, "asymmetry": 0.84}}}, "structure": {"cell": {"a": 6.841, "b": 11.37, "c": 11.392, "alpha": 87.68, "beta": 89.88, "gamma": 80.53}, "sites": [["K", "1a", 0, 0, 0], ["K", "2i", 0.2283, 0.3866, 0.9819], ["K", "2i", 0.3275, 0.1956, 0.2232], ["K", "2i", 0.3368, 0.1541, 0.7861], ["K", "2i", 0.4802, 0.6699, 0.4879], ["Y", "1f", 0.5, 0, 0.5], ["Y", "2i", 0.0123, 0.5118, 0.6623], ["Si", "2i", 0.0574, 0.2322, 0.5107], ["Si", "2i", 0.1555, 0.9099, 0.3027], ["Si", "2i", 0.164, 0.8639, 0.6902], ["Si", "2i", 0.1894, 0.6952, 0.1614], ["Si", "2i", 0.2153, 0.665, 0.8807], ["Si", "2i", 0.4848, 0.4864, 0.2594], ["O", "2i", 0.0009, 0.6491, 0.2166], ["O", "2i", 0.0078, 0.7923, 0.6259], ["O", "2i", 0.0323, 0.3757, 0.5152], ["O", "2i", 0.0402, 0.6026, 0.8359], ["O", "2i", 0.0457, 0.9945, 0.7273], ["O", "2i", 0.1124, 0.8146, 0.4055], ["O", "2i", 0.192, 0.8372, 0.1805], ["O", "2i", 0.2012, 0.6807, 0.0208], ["O", "2i", 0.2215, 0.7965, 0.8187], ["O", "2i", 0.2734, 0.162, 0.5415], ["O", "2i", 0.31, 0.4253, 0.3144], ["O", "2i", 0.336, 0.5121, 0.6513], ["O", "2i", 0.3418, 0.9692, 0.3328], ["O", "2i", 0.3565, 0.8743, 0.6165], ["O", "2i", 0.4027, 0.6269, 0.2156], ["O", "2i", 0.4347, 0.5829, 0.8617], ["F", "2i", 0.2465, 0.1597, 0.0047]], "relaxed_in": "r²SCAN", "starting_structure": "a measured one from the Crystallography Open Database"}, "ground_state": {"method": "r²SCAN", "program": "dft", "energy_above_hull_meV_per_atom": 0, "magnetic_order": "none"}, "notes_on_the_results": {"notes": ["Where the asymmetry is near 1, Vzz's sign and axis say little."]}, "run_times": {"this_property": ["r²SCAN single point with electric field gradients (58 atoms, 54 k-points): 40 s on 16 vCPUs (AMD EPYC)."]}}